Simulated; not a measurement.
{"formula": "Tm2H2BrCl3", "space_group": "P3m1", "property": "relaxed structure and formation energy", "method": {"name": "r²SCAN+rVV10", "program": "our DFT code", "known_error": "On layered crystals in our tests, it missed measured formation enthalpies by 0.08 eV per atom and volumes by 1.9% on average. Its competing phases and elements may have used any of our builds. Put on one zero, their energies agreed within 0.13 meV per atom in nine of ten, but about one magnetic run in fifty ended in another state."}, "notes": ["A learned potential took the relaxation's first steps, and DFT finished it. No distortion of lower symmetry was looked for, except any that an order of spins or orbitals brings, so the crystal may be unstable against one.", "The hull is built from a list of measured and predicted phases of these elements, in the same method. Most of those were relaxed by a learned potential and then loosely by DFT, which in a few left the potential's cell as it was.", "The formation energy leaves out zero-point energy, which matters with so much hydrogen.", "A label such as Tm1 counts that element's sites, in the structure's order.", "Our list of phases has no other structure of this formula, so none was compared.", "Tm is calculated as trivalent, with its 4f electrons held in the core, so their moment and levels are left out. Its PAW file is pslibrary's, regenerated with an added f projector that was set by agreement with VASP.", "Holding 4f in the core leaves false steps in formation energy from one lanthanide to the next. The energy above the hull mostly cancels these steps. A frozen 4f shell overstates the lanthanides' contraction. In our r²SCAN tests against measured cells, insulators' volumes were typically 2% too large with Pr or Nd and 1 to 2% too small with Dy to Tm, against 0.5% too large with Y, La or Lu. Tm's empty 4f level may really lie below the conduction band, and narrow the gap.", "The gap in r²SCAN+rVV10 is usually too narrow, unless a real 4f level lies inside it."], "values": {"formation_energy_eV_per_atom": -2.022, "energy_above_hull_meV_per_atom": 2, "band_gap_eV": 4.55, "gap_is_direct": false, "least_direct_gap_eV": 4.56, "density_g_per_cm3": 5.69, "volume_Å3_per_atom": 19.2, "magnetic_order_without_4f_moments": "none", "dimensions_of_bonding": 2, "is_polar": true, "nearest_neighbours_Å": {"Tm–H": 2.12, "Tm–Cl": 2.73, "H–Br": 2.84}, "neighbours": {"Tm1": "3 H at 2.12 Å, 3 Cl at 2.73 Å and 3 Br at 2.86 Å", "Tm2": "3 H at 2.12 Å and 6 Cl at 2.73 Å", "H1 and H2": "3 Tm at 2.12 Å", "Br": "3 H at 2.84 Å and 3 Tm at 2.86 Å", "Cl1, Cl2 and Cl3": "3 Tm at 2.73 Å"}, "shortest_distances_of_other_pairs_Å": {"Tm–Tm": 3.67}, "lowest_mixture_of_other_formulas": [{"formula": "TmHCl2", "space_group": "P6_3/mmc", "share_of_atoms": 0.75, "formation_energy_eV_per_atom": -2.117, "structure_is_from": "OQMD"}, {"formula": "TmHBr2", "space_group": "P6_3/mmc", "share_of_atoms": 0.25, "formation_energy_eV_per_atom": -1.745, "structure_is_by_analogy": true}], "energy_above_that_mixture_meV_per_atom": 2}, "structure": {"cell": {"a": 3.668, "c": 13.185}, "sites": [["Tm", "1a", 0, 0, 0], ["Tm", "1a", 0, 0, 0.4877], ["H", "1b", "1/3", "2/3", 0.4878], ["H", "1c", "2/3", "1/3", 0.9985], ["Br", "1b", "1/3", "2/3", 0.8546], ["Cl", "1b", "1/3", "2/3", 0.1303], ["Cl", "1c", "2/3", "1/3", 0.3568], ["Cl", "1c", "2/3", "1/3", 0.6188]], "relaxed_in": "r²SCAN+rVV10", "before_relaxation": {"source": "a calculated one from the Open Quantum Materials Database", "space_group": "P3m1", "cell": {"a": 3.699, "c": 14.253}, "sites": [["Tm", "1a", 0, 0, 0], ["Tm", "1a", 0, 0, 0.4956], ["H", "1b", "1/3", "2/3", 0.4958], ["H", "1c", "2/3", "1/3", 0.9988], ["Br", "1b", "1/3", "2/3", 0.8649], ["Cl", "1b", "1/3", "2/3", 0.121], ["Cl", "1c", "2/3", "1/3", 0.374], ["Cl", "1c", "2/3", "1/3", 0.6174]]}}, "notes_on_the_results": {"notes": ["Through its 3 H, 3 Br and 3 Cl, Tm1 shares faces with 6 Tm. Through its 3 H and 6 Cl, Tm2 shares faces with 6 Tm.", "The strongest bonds, judged by their lengths, form layers, and the shortest contact between those is Cl–Cl at 3.66 Å.", "The formation energy is relative to hcp Tm (taken without spin, though weak 5d moments would lower that metal by about 25 meV per atom in r²SCAN with 4f frozen), H₂ molecules, solid Br₂ and Cl₂ molecules.", "No moments survive from a start with parallel spins.", "The band gap is indirect, from a point near k = (0.05, 0.01, 0.06) to Γ. At their nearest, the two edges' k-points lie 0.12 Å⁻¹ apart. The least direct gap lies at Γ. Here k is in the reciprocal axes of the conventional cell."]}, "run_times": {"relaxation_and_ground_state": ["The learned potential PET-OMat, first guess at the structure, which DFT may not use (8 atoms): 18 s on 4 vCPUs (Intel Xeon).", "Our DFT code, r²SCAN+rVV10 single point (8 atoms, 72 k-points, spin-polarised): 14 s on 4 vCPUs (Intel Xeon).", "Our DFT code, r²SCAN+rVV10 relaxation, 2 runs (8 atoms, 72 k-points): 13 s (2 steps) and 22 s (7 steps) on 4 vCPUs (Intel Xeon).", "Our DFT code, r²SCAN+rVV10 relaxation (8 atoms, 300 k-points, 2 steps): 8 s on 16 vCPUs (Intel Xeon).", "Our DFT code, r²SCAN+rVV10 single point with band energies, 4 runs (8 atoms, 72 k-points): from 10 s to 13 s (both of those: bands at 15 k-points) on 4 vCPUs (Intel Xeon), summing to 46 s.", "Together these used 9.7 vCPU-minutes."]}}